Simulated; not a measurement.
{"formula": "Y2NiMnO6", "space_group": "C2/m", "property": "relaxed structure and formation energy", "method": {"name": "r²SCAN+U (U = 2.4 eV on Ni and 1.7 eV on Mn)", "program": "dft", "known_error": "On oxides and halides with a U in our tests, it missed measured formation enthalpies by 0.03 eV per atom and volumes by 1% on average. Its competing phases and elements may have used any of our builds. Put on one zero, their energies agreed within 0.13 meV per atom in nine of ten, but about one magnetic run in fifty ended in another state."}, "notes": ["A learned potential took the relaxation's first steps, and DFT finished it. No distortion of lower symmetry was looked for, except any that an order of spins or orbitals brings, so the crystal may be unstable against one.", "The hull is built from a list of measured and predicted phases of these elements, in the same method. Most of those were relaxed by a learned potential and then loosely by DFT, which in a few left the potential's cell as it was.", "The energies of the metals with a U, and of O₂, F₂ and Cl₂, each have a shift that is fitted to measured formation enthalpies.", "A label such as O1 counts that element's sites, in the structure's order.", "The formation energy is relative to hcp Y (ferromagnetic in r²SCAN, unlike the real metal; the moments lower that metal by about 40 meV per Y atom), Ni's fitted energy, Mn's fitted energy and O₂'s fitted energy.", "In our tests on oxides, the gap in r²SCAN with a U missed measured ones by 0.5 eV on average, and was about as often too wide as too narrow.", "r²SCAN+U can choose the wrong magnetic order, or give one to a crystal that really has none."], "values": {"formation_energy_eV_per_atom": -2.814, "energy_above_hull_meV_per_atom": 54, "band_gap_eV": 1.83, "gap_is_direct": false, "least_direct_gap_eV": 2.18, "density_g_per_cm3": 5.92, "volume_Å3_per_atom": 10.88, "magnetic_order": "ferromagnetic", "kind_of_order_is_decided_in_this_method": true, "net_moment_μB_per_formula_unit": 5.0, "dimensions_of_bonding": 3, "is_polar": false, "nearest_neighbours_Å": {"Mn–O": 1.89, "Ni–O": 2.0, "Y–O": 2.22}, "neighbours": {"Y": "7 O (5 at 2.22 to 2.32 and 2 at 2.73 Å) [5 more O at 3.06 to 3.15 Å]", "Ni": "6 O (4 at 2.00 and 2 at 2.08 Å) [NiO₆ octahedron, angles 85 to 95°]", "Mn": "6 O (4 at 1.89 and 2 at 1.92 Å) [MnO₆ octahedron]", "O1": "1 Mn at 1.92 Å, 1 Ni at 2.08 Å and 3 Y (1 at 2.22 and 2 at 2.73 Å)", "O2": "1 Mn at 1.89 Å, 1 Ni at 2.00 Å (Mn–O–Ni 152°) and 2 Y at 2.31 and 2.32 Å"}, "shortest_distances_of_other_pairs_Å": {"Y–Mn": 3.19, "Y–Ni": 3.23, "Y–Y": 3.62, "Ni–Mn": 3.77}, "lowest_mixture_of_other_formulas": [{"formula": "Y2Mn2O7", "space_group": "Fd-3m", "share_of_atoms": 0.55, "formation_energy_eV_per_atom": -2.906, "structure_is_from": "the Materials Project"}, {"formula": "Y2O3", "space_group": "Ia-3", "share_of_atoms": 0.25, "formation_energy_eV_per_atom": -3.96, "structure_is_from": "the Materials Project"}, {"formula": "NiO", "space_group": "Fm-3m", "share_of_atoms": 0.2, "formation_energy_eV_per_atom": -1.234, "structure_is_from": "the Materials Project"}], "energy_above_that_mixture_meV_per_atom": 21}, "measured": ["Measured on Y2NiMnO6 (monoclinic B-site ordered double perovskite, P21/c): band gap 1.68 eV (ceramic, UV-visible absorption).", "Measured on Y2NiMnO6 (P21/c): optical gap 1.68 eV (assuming direct allowed transitions, at an unstated temperature, from a Tauc plot of absorption, on a polycrystal with some impurity phases).", "Measured on Y2NiMnO6 (P21/c): saturation moment per atom 0.485 μB (polycrystal, magnetisation at 5 K and 5 T).", "Measured on Y2MnNiO6 (P21/c): saturation moment per atom 0.497 μB (polycrystal, 5 K, magnetization up to 5 T)."], "structure": {"cell": {"a": 9.28, "b": 5.295, "c": 5.368, "beta": 124.45}, "sites": [["Y", "4i", 0.2493, 0, 0.7291], ["Ni", "2a", 0, 0, 0], ["Mn", "2d", 0, 0.5, 0.5], ["O", "4i", 0.2619, 0, 0.1553], ["O", "8j", 0.0618, 0.2545, 0.3211]], "relaxed_in": "r²SCAN+U (U = 2.4 eV on Ni and 1.7 eV on Mn)", "before_relaxation": {"source": "a calculated one from the Alexandria database", "space_group": "C2/m", "cell": {"a": 9.414, "b": 5.354, "c": 5.413, "beta": 123.96}, "sites": [["Y", "4i", 0.2491, 0, 0.7263], ["Ni", "2a", 0, 0, 0], ["Mn", "2d", 0, 0.5, 0.5], ["O", "4i", 0.2644, 0, 0.1531], ["O", "8j", 0.0654, 0.2545, 0.3252]]}}, "notes_on_the_results": {"notes": ["Through its 7 O, Y shares edges with 4 Y, 3 Ni and 3 Mn, and corners with 2 Y, 1 Ni and 1 Mn. Through its 6 O, Ni shares edges with 6 Y, and corners with 2 Y and 6 Mn. Through its 6 O, Mn shares edges with 6 Y, and corners with 2 Y and 6 Ni.", "The crystal lies 54 meV per atom above another structure of this formula, one from the Materials Project in space group P2_1/c. That structure has a formation energy of −2.868 eV per atom and 10.8 Å³ per atom, and is listed with 20 atoms in its primitive cell. On its own mesh of k-points, that structure's gap is 2.1 eV in r²SCAN+U (a full calculation may find another magnetic order, and a gap that differs by about 1 eV). The Materials Project or the COD lists a sample in that space group.", "Occupations of the d shells' natural orbitals, out of 1 for each spin, with U = 1.7 eV on Mn and 2.4 eV on Ni: Ni, majority 1.00 × 3, 0.98 × 2 and minority 0.99 × 3, 0.16, 0.15; Mn, majority 0.99 × 3, 0.52, 0.51 and minority 0.30 × 2, 0.13 × 2, 0.12.", "The band gap is indirect, from the zone-boundary point k = (1, 0, −0.5) to a point near k = (0.84, 0, −0.01). Both edges of the gap belong to the majority spin. The least direct gap within one spin lies at the zone-boundary point k = (1, 0, −0.5). Here k is in the reciprocal axes of the conventional cell."]}, "run_times": {"relaxation_and_ground_state": ["The learned potential PET-OMat, first guess at the structure, which DFT may not use (10 atoms): 11 s on 4 vCPUs (Intel Xeon).", "r²SCAN+U single point, 12 runs: from 6 s (10 atoms, 72 k-points, light settings) to 27 s (20 atoms, 50 k-points, spin-polarised, light settings) on 4 vCPUs (AMD EPYC), summing to 2.5 min.", "r²SCAN+U single point, 8 runs (spin-polarised): from 8 s (20 atoms, 54 k-points, light settings) to 29 s (40 atoms, 96 k-points) on 16 vCPUs, summing to 1.9 min.", "r²SCAN+U relaxation, 4 runs (spin-polarised): from 9 s (10 atoms, 72 k-points, 6 steps) to 15 s (40 atoms, 18 k-points, 5 steps) on 16 vCPUs, summing to 48 s.", "r²SCAN+U single point with band energies, 2 runs (10 atoms, 384 k-points, spin-polarised): 11 s (bands at 15 k-points) and 19 s (bands at 155 k-points) on 16 vCPUs (AMD EPYC).", "Together these used 62 vCPU-minutes."]}}